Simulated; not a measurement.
{"formula": "YBiO4", "space_group": "I4_1/a", "property": "orbital make-up of the electronic states", "method": {"name": "r²SCAN, with Löwdin's projections of the states", "program": "our DFT code", "known_error": "In our tests on 61 crystals, our DFT code and VASP agreed within 0.05 eV on a centre and 1 point on a share nine times in ten, but another choice of orbitals often changes a share by 10 to 60% of itself, and typically moves a centre by 0.1 eV, or by 0.3 for an early metal's d and 0.7 for a metal's p."}, "notes": ["Our DFT code projects the states on free atoms' orbitals, made orthogonal by Löwdin's method, and our own script averages over energy, so counts and shares are approximate.", "A shell's centre is the mean energy of the middle 80% of its filled states, over all its element's atoms, and its marks are the means around their 10% and 90% points. Its count includes its share of the bonds, so a formally empty shell has one too.", "What a shell has below the lowest energy that is counted, as in the 2s bands of N, O and F, is left out, so its count can be short.", "Energies are from the valence-band top, and states are counted down to −12 eV, or −17 for Bi 6s. A shell may have gaps between its marks, so its centre is a mean and needn't be a level. Weight in a distant band can pull a mark far out, and the centre too.", "The shares of the highest filled and the lowest empty state are means over any states that are degenerate with them. Those within 0.3 eV can differ, since a flatter band nearby can outweigh that state.", "The rest of the states lies in shells that aren't named, such as most elements' outer s, or in no orbital, as between the atoms. Most metals' empty p shells aren't projected on, so their neighbours' counts and shares take in part of that weight.", "The d shell of Y is wide enough to take in part of the neighbours' states, so its weight in the filled states can be too high.", "These states are calculated without spin–orbit coupling, which would split Bi 6p.", "The remaining notes are on the crystal's structure and ground state.", "The gap in r²SCAN is typically 20 to 30% too narrow, by our tests."], "caution": "The crystal's structure or ground state is in some doubt; see the notes after the results.", "structure": {"origin_choice": 2, "cell": {"a": 5.327, "c": 11.164}, "sites": [["Y", "4a", 0, 0.25, 0.125], ["Bi", "4b", 0, 0.25, 0.625], ["O", "16f", 0.1994, 0.0063, 0.2799]], "relaxed_in": "r²SCAN", "starting_structure": "a calculated one from the Alexandria database"}, "values": {"filled_shells": {"Y 4d": {"electrons_per_atom": 1.1, "centre_eV": -2.3, "lower_mark_eV": -4.4, "upper_mark_eV": -0.8}, "Bi 6s": {"electrons_per_atom": 1.0, "centre_eV": -8.27, "lower_mark_eV": -8.8, "upper_mark_eV": -7.4}, "Bi 6p": {"electrons_per_atom": 1.1, "centre_eV": -3.57, "lower_mark_eV": -4.3, "upper_mark_eV": -2.2}, "O 2p": {"electrons_per_atom": 4.9, "centre_eV": -1.72, "lower_mark_eV": -4.2, "upper_mark_eV": -0.3}}, "shares_within_0.3_eV_of_the_valence_band_top_percent": {"O 2p": 97, "Y 4d": 1, "the rest": 2}, "shares_within_0.3_eV_of_the_conduction_band_bottom_percent": {"O 2p": 55, "Bi 6s": 23, "Y 4d": 1, "the rest": 21}, "shares_of_the_highest_filled_state_percent": {"O 2p": 99, "the rest": 1}, "shares_of_the_lowest_empty_state_percent": {"O 2p": 51, "Bi 6s": 23, "Y 4d": 1, "the rest": 25}}, "ground_state": {"method": "r²SCAN", "program": "our DFT code", "energy_above_hull_meV_per_atom": 8, "magnetic_order": "none"}, "notes_on_the_results": {"notes": ["The remaining notes are on the crystal's structure and ground state.", "The crystal lies 8 meV per atom above another structure of this formula, one built by analogy with a form of YTaO₄, in space group P2/c."]}, "run_times": {"this_property": ["Our DFT code, r²SCAN single point with density of states (12 atoms, 5×5×5 k-mesh, 12×12×12 k-mesh for the density of states): 14 s on 16 vCPUs (AMD EPYC)."]}}